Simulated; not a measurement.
{"property": "capture of carriers at a defect's level", "host": "monoclinic HfO₂", "formula": "HfO2", "space_group": "P2_1/c", "defect": "Si on a site of Hf next to Ta on a site of Hf", "symbol": "Si_Hf–Ta_Hf", "level": "(-1/-2)", "series": ["Capture at the levels of Si_Hf–Ta_Hf in monoclinic HfO₂", "Capture at the (-1/-2) level of Si_Hf in monoclinic HfO₂, alone and with a neighbouring defect", "Capture at the (-1/-2) level of Ta_Hf in monoclinic HfO₂, alone and with a neighbouring defect"], "method": "Every value is calculated by DFT, and not measured, in our plane-wave PAW DFT code. Each is under its method's name: the screened hybrid HSE06; DD-r²SCAN, which is r²SCAN with a share of 1/ε∞ = 0.22 of unscreened exact exchange; the middle-range hybrid HISS; or plain r²SCAN, whose gap is too narrow. The cell has 144 sites, on r²SCAN's lattice, with one mean-value k-point and smooth cutoffs centred on 510 eV (HSE06 and HISS) and 540 eV (DD-r²SCAN and r²SCAN). Each charge's start came from a search of many sites, shapes and spins in r²SCAN and HSE06, on an earlier build. HSE06 relaxed those starts. To find two states that a downhill path joins, one charge's structure is then given the other charge and relaxed. Each method relaxed both states at those spins, and followed each along the line through the minima, with closed shells kept unpolarised. Lower electronic states were searched for at both minima's structures, and not at the other points. The points take a looser SCF tolerance than the default, which moved a test's energy by under 0.2 meV. Where the carrier leaves its orbital on the defect, the difference of the two curves is extended as a straight line. Levels have Kumagai and Oba's correction (Phys. Rev. B 89, 195205), and count from that method's own band edges. The ions beyond the cell are added, as a second vibration that a point charge displaces, to the relaxation energies, Huang–Rhys factors, light, barriers and cross-sections. Cross-sections follow Alkauskas, Yan and Van de Walle (Phys. Rev. B 90, 075202), on each method's anharmonic curves. All take HSE06's electron–phonon coupling with the bands within 26 meV of the edge, uncorrected for the cell's charge, and a point charge's Sommerfeld factor at HSE06's harmonic mean mass. That analysis is by our own code. There is no spin–orbit coupling, dispersion term, vibrational entropy or narrowing of the gap by vibrations.", "lab_check": {"result": "This kind missed most of the marks that were set before it was compared with measurements. Only its levels passed. The figures are HSE06's, mostly for Si, Ge and GaN, and no gate oxide or silicon nitride was checked.", "levels": "Passed in HSE06 and DD-r²SCAN, and missed in the other two. 55 of 57 were found, and missed by 0.13 eV on average (10% of the gap), and by up to 0.67. DD-r²SCAN's missed by 0.13, HISS's by 0.18 and r²SCAN's by 0.28. Differences within a host missed by 0.14 eV, which is 90% of their mean size, though those over 0.2 eV had the right sign in 93% of pairs. The only three in oxides (Ga₂O₃ and ZnO) were all about 0.4 eV too shallow (34 to 71% of their depth). HSE06's gaps of GaN and AlN are 8% too narrow, and the other hybrids' 5 to 16% too wide. Oxides' gaps may be further off.", "relaxation_energies": "Missed. 20 were too large by 0.17 eV on average (53% of the measured mean), as an offset and not a factor, and the other hybrids' were larger still. In GaN about 0.07 eV of that comes from how the measured ones are defined. Changes within a host were good to 28%, and those over 0.1 eV had the right sign in 96% of pairs. Ten phonon energies were 37% too low, largely as they leave out the ions beyond the cell.", "light": "Missed. All 16 energies were too low, by 0.45 eV on average (17%; DD-r²SCAN's missed by 12% and HISS's by 11%) and by up to 1.3 in ZnO, though changes over 0.2 eV within a host all had the right sign. Ten widths in GaN were within 11% on average, but their order was unreliable.", "cross_sections": "Missed badly. 30 of 44 got a value. The 16 that release under three times their relaxation energy were off by a median factor of 10, and by up to 10⁵. The other 14 were off by a median factor of about 6,000, and by up to 10¹⁰ or more, nearly all too low, as were all 7 at attractive centres.", "barriers": "Missed. The cross-sections' own had a value for only 11, which missed by 0.02 eV on average, or as much as their size. Of the 16 classical barriers on the curves, 8 were under 0.1 eV, and the rest were 0.12 to 2.3 eV. So a high barrier or a small cross-section here doesn't show that the real capture is slow."}, "known_error": "A random sample, of 69 levels of 25 defects, was repeated in HSE06 in a cell about twice as large, at one k-point. In gaps over 2 eV the levels moved by 0.3% of the gap on average, the relaxation energies by 1.5% of their mean and the barriers by 5% of theirs. In narrower gaps those were 1.3%, 7% and 27%, the last mostly in a few cases. Cross-sections typically moved under twofold, but at worst by over 10⁵ (in Ge). By the later, fuller set of those repeats, about one in nine distances between the minima, and one in seven Huang–Rhys factors, moved by 10% or more. Searching 26 crossings in all coordinates changed their barriers by about 20% of their mean, and lowered 5 by over 0.1 eV. In a small cell, VASP's HSE06 repeated 172 sums of the two relaxation energies to 0.3% of their mean in the wider gaps, and to 0.5% in the narrower. In one more it ended in another electronic state, and was 55% higher. A barrier that rests on an extended curve is rough. Searching 61 defects again, with three times the random moves, found a lower state at 7 of their 183 stable charges (4%).", "definitions": "Q is the mass-weighted distance along the straight line from the higher charge's minimum (x = 0) to the lower's (x = 1). A charge's relaxation energy is its energy at the other's structure above its own minimum. Its phonon energy is from the cell's curvature along Q about that minimum, and its Huang–Rhys factor counts the phonons in its relaxation. A barrier on the curves is the least classical energy at which the two states meet, with the carrier at its band's edge. Tunnelling or a crossing off the line can make a real activation energy far lower, and a repulsive centre's field adds to it. Marcus's is (released − λ)²/4λ, for the mean relaxation energy λ, where the two are within twofold. A capture is inverted if it releases more than the final charge's relaxation energy. Light's energies are vertical ones, between the level and that band's edge. They're given where they lie in the gap and both charges keep the carrier on the defect, and don't show that it glows. A width is at half height, for a Gaussian. It takes one vibration along the line for all those in the cell, and so is narrower than they would give wherever soft and stiff ones both take part. A cross-section is for direct capture by many phonons alone, into one final structure, and is the coefficient over √(3kT/m), with the density-of-states mass. It leaves out capture through excited or hydrogen-like states, other vibrations, Auger capture and light, so a real one can be far larger. The carrier is taken to be in its band, though many oxides trap holes by themselves. A host's atom between the sites, with an empty site beside it, has sometimes just swung aside by about 1 Å, with its bonds whole. A small v is a vacancy.", "notes_with_values_in_HSE06_unless_they_name_another_method": ["In this host HSE06 traps a hole with no defect, about 0.11 eV from its band's edge. So a defect binds one only by as much as its level is deeper than that."], "band_gap_eV": {"HSE06": 5.72, "DD-r²SCAN": 6.58, "HISS": 6.58, "r²SCAN": 4.59}, "level_above_valence_band_eV": {"HSE06": 5.1, "DD-r²SCAN": 5.48, "HISS": 5.62, "r²SCAN": 4.37}, "distance_between_the_minima_u½Å": {"HSE06": 1.52, "DD-r²SCAN": 1.47, "HISS": 1.39, "r²SCAN": 1.68}, "longest_move_of_an_atom_Å": {"HSE06": 0.1, "DD-r²SCAN": 0.1, "HISS": 0.1, "r²SCAN": 0.1}, "part_of_each_relaxation_energy_from_ions_beyond_the_cell_eV": 0.28, "states": [{"charge": -1, "net_spin_μB": 0, "structure_in_HSE06": "One Si lies 0.50 Å from a 7-fold site of Hf, with 3 O at 1.75 to 1.82 Å. One Ta lies on a 7-fold site of Hf, with 7 O at 1.97 to 2.23 Å. Those two atoms are 3.77 Å apart.", "relaxation_energy_eV": {"HSE06": 0.87, "DD-r²SCAN": 0.91, "HISS": 0.95, "r²SCAN": 0.79}, "phonon_energy_meV": {"HSE06": 46, "DD-r²SCAN": 50, "HISS": 54, "r²SCAN": 39}, "Huang_Rhys_factor": {"HSE06": 16.0, "DD-r²SCAN": 16.0, "HISS": 16.0, "r²SCAN": 16.0}}, {"charge": -2, "net_spin_μB": 1, "structure_in_HSE06": "One Si lies 0.50 Å from a 7-fold site of Hf, with 3 O at 1.76 to 1.81 Å. One Ta lies on a 7-fold site of Hf, with 7 O at 2.00 to 2.29 Å. Those two atoms are 3.73 Å apart.", "relaxation_is_a_rough_one_from_an_extended_curve_in": "r²SCAN", "relaxation_energy_eV": {"HSE06": 0.84, "DD-r²SCAN": 0.89, "HISS": 0.93, "r²SCAN": 0.72}, "phonon_energy_meV": {"HSE06": 45, "DD-r²SCAN": 48, "HISS": 53, "r²SCAN": 37}, "Huang_Rhys_factor": {"HSE06": 16.0, "DD-r²SCAN": 16.0, "HISS": 16.0, "r²SCAN": 15.0}}], "electron_capture": {"reaction": "Si_Hf–Ta_Hf(-1) + e⁻ → Si_Hf–Ta_Hf(-2)", "centre": "repulsive", "energy_released_eV": {"HSE06": 0.62, "DD-r²SCAN": 1.1, "HISS": 0.96, "r²SCAN": 0.22}, "barrier_on_the_curves_eV": {"HSE06": 0.01, "DD-r²SCAN": 0.01, "HISS": 0.0, "r²SCAN": 0.09}, "Marcus's_barrier_eV": {"HSE06": 0.02, "DD-r²SCAN": 0.01, "HISS": 0.0, "r²SCAN": 0.1}, "emitted_light_eV": {"DD-r²SCAN": 0.21}, "absorbed_light_that_frees_the_carrier_eV": {"HSE06": 1.49, "DD-r²SCAN": 2.01, "HISS": 1.91, "r²SCAN": 1.01}, "direct_multiphonon_cross_section_at_300_K_cm²": {"HSE06": 1e-18, "DD-r²SCAN": 1.3e-18, "HISS": 1.4e-18, "r²SCAN": 6.6e-20}, "its_range_among_the_hybrids_in_decades": 0.1, "in_HSE06": {"coupling_eV_per_u½Å": 0.0055, "coupling_taken_at": "Si_Hf–Ta_Hf(-2)", "Sommerfeld_factor_at_300_K": 0.009, "coefficient_at_300_K_cm³_per_s": 9.7e-12, "cross_section_cm²": {"150 K": 2.8e-19, "450 K": 1.8e-18}, "its_activation_energy_near_300_K_eV": 0.04}}, "hole_capture": {"reaction": "Si_Hf–Ta_Hf(-2) + h⁺ → Si_Hf–Ta_Hf(-1)", "centre": "attractive", "energy_released_eV": {"HSE06": 5.1, "DD-r²SCAN": 5.48, "HISS": 5.62, "r²SCAN": 4.37}, "barrier_rests_on_an_extended_curve_in": "HSE06, DD-r²SCAN and HISS", "barrier_on_the_curves_eV": {"HSE06": "over 2.5", "DD-r²SCAN": "over 2.5", "HISS": "over 2.5", "r²SCAN": "over 2.5"}, "Marcus's_barrier_eV": {"HSE06": "over 2.5", "DD-r²SCAN": "over 2.5", "HISS": "over 2.5", "r²SCAN": "over 2.5"}, "emitted_light_eV": {"HSE06": 4.23, "DD-r²SCAN": 4.57, "HISS": 4.66, "r²SCAN": 3.58}, "its_width_at_0_K_eV": {"HSE06": 0.53, "DD-r²SCAN": 0.55, "HISS": 0.57, "r²SCAN": 0.49}, "absorbed_light_that_frees_the_carrier_eV": {"DD-r²SCAN": 6.37, "HISS": 6.55}, "doubts_on_the_cross_section": "In HSE06 the capture releases over three times its relaxation energy, where one vibration gives far too little, and other routes usually take over. An attractive centre often captures much faster through its hydrogen-like states.", "direct_multiphonon_cross_section_at_300_K_cm²": {"HSE06": "under 1e-24", "DD-r²SCAN": "under 1e-24", "HISS": "under 1e-24", "r²SCAN": "under 1e-24"}, "in_HSE06": {"coupling_eV_per_u½Å": 0.0044, "coupling_taken_at": "Si_Hf–Ta_Hf(-1)", "Sommerfeld_factor_at_300_K": 30.0}}, "agreement_between_methods": {"the_level_lies": {"in the gap's upper half": "HSE06, DD-r²SCAN, HISS and r²SCAN"}, "the_lower_barrier_on_the_curves_is": {"the electron's": "HSE06, DD-r²SCAN, HISS and r²SCAN"}, "the_electron's_capture_is": {"not inverted": "HSE06 and r²SCAN", "inverted": "DD-r²SCAN and HISS"}, "the_hole's_capture_is": {"inverted": "HSE06, DD-r²SCAN, HISS and r²SCAN"}, "range_of_λ_among_the_hybrids_as_percent_of_its_mean": 10}, "atoms_in_HSE06": {"orbital_that_takes_the_carrier": "By Löwdin's projections at x = 0.5 and one k-point, which can make like atoms differ, it has 68% on Ta1 (mostly d), and 2% on the half of the atoms that is furthest from the defect.", "bonds_and_near_distances_that_change_most_Å_from_-1_to_-2": ["O9–Hf3 2.254 → 2.153", "O9–Ta1 2.108 → 2.194", "Hf1–O6 2.183 → 2.116", "O10–Ta1 2.228 → 2.292", "O5–Ta1 2.009 → 2.071", "Hf2–O6 2.120 → 2.068"], "columns": "atom | place at x = 0, in Å from the defect's middle | move to x = 1, in Å | moments at x = 0 and 1, in μB | Bader charges likewise", "nearest_atoms": ["Si1 | 1.55 0.28 -1.03 | 0.00 0.00 -0.01 | 0.00 0.00 | 1.88 1.84", "Ta1 | -1.55 -0.28 1.03 | 0.03 0.01 -0.02 | 0.00 0.69 | 3.09 2.69", "O1 | 2.31 1.62 -1.86 | 0.00 0.01 -0.01 | 0.00 0.00 | -1.52 -1.51", "O2 | 2.95 -0.79 -0.89 | 0.01 0.00 -0.01 | 0.00 0.00 | -1.51 -1.51", "O3 | 1.90 0.88 0.65 | 0.02 0.01 -0.02 | 0.00 0.01 | -1.50 -1.50", "O4 | -0.23 -1.47 0.20 | 0.01 -0.07 -0.02 | 0.00 0.01 | -1.31 -1.33", "O5 | -2.75 -1.70 1.78 | 0.02 -0.05 0.01 | 0.00 0.02 | -1.34 -1.35", "O6 | -0.76 1.32 0.06 | 0.01 0.09 -0.01 | 0.00 0.02 | -1.34 -1.36", "O7 | -3.30 0.73 0.82 | 0.00 0.06 -0.02 | 0.00 0.01 | -1.34 -1.35", "O8 | -2.34 -0.91 -0.77 | -0.01 -0.02 -0.04 | 0.00 0.02 | -1.33 -1.33", "O9 | -0.96 1.11 2.50 | -0.03 0.07 0.06 | 0.00 0.04 | -1.39 -1.41", "O10 | -0.47 -1.30 2.68 | 0.05 -0.03 0.03 | 0.00 0.02 | -1.39 -1.40", "O11 | 0.30 -1.48 -2.75 | -0.01 -0.01 0.00 | 0.00 0.00 | -1.35 -1.35", "Hf1 | 0.61 2.27 1.46 | -0.03 -0.04 0.00 | 0.00 0.05 | 2.77 2.74", "Hf2 | -1.09 2.64 -1.56 | 0.00 0.02 0.00 | 0.00 0.01 | 2.78 2.77", "Hf3 | -2.01 2.73 3.66 | 0.01 0.00 0.00 | 0.00 0.01 | 2.76 2.76"]}, "curves_in_HSE06": {"columns": "x | Q in u½Å | the cell's energy in eV above its own minimum, of Si_Hf–Ta_Hf(-1) | of Si_Hf–Ta_Hf(-2). Brackets mark a point that the curve leaves out, as one charge's electrons are changing their state there or before it, and a dash one that wasn't obtained.", "points": ["-2.05 | -3.12 | 2.606 | –", "-1.51 | -2.30 | 1.405 | –", "-1.00 | -1.52 | 0.604 | –", "-0.49 | -0.74 | 0.142 | (1.071)", "0.00 | 0.00 | 0.000 | 0.552", "0.25 | 0.38 | 0.037 | 0.312", "0.50 | 0.76 | 0.147 | 0.139", "0.75 | 1.14 | 0.329 | 0.035", "1.00 | 1.52 | 0.582 | 0.000", "1.50 | 2.28 | 1.289 | 0.141", "2.03 | 3.09 | 2.304 | 0.600", "2.58 | 3.92 | 3.578 | 1.399", "3.15 | 4.80 | (5.176) | 2.595"]}, "host_crystal": {"primitive_cell_Å": ["5.1136 0.0000 -0.0068", "0.0000 5.1816 0.0000", "-0.8647 0.0000 5.2237"], "supercell_matrix": [[-1, 2, -1], [1, 2, 1], [2, -1, -1]], "nearest_image_Å": 12.4, "means_over_directions_in_r²SCAN": {"optical_permittivity": 4.55, "static_permittivity": 17.6, "mean_longitudinal_optical_phonon_meV": 83}, "masses_of_one_band_and_valley_in_HSE06": {"electron": {"density_of_states": 1.6, "harmonic_mean": 1.3}, "hole": {"density_of_states": 3.1, "harmonic_mean": 2.7}}}, "run_times": ["HSE06 relaxation and search for lower electronic states in our DFT code, 3 runs (144 atoms): 31 to 43 s each on one H100.", "HSE06 in our DFT code: both charges' relaxations, the points of both curves, and the searches for lower electronic states (144 atoms): 312 s on one H100.", "HSE06 relaxation of the perfect supercell, and band edges in the primitive cell, in our DFT code (144 atoms): 19 s on one H200.", "HSE06 electron–phonon couplings with the band edges in our DFT code (144 atoms): 186 s on one H100.", "DD-r²SCAN in our DFT code: both charges' relaxations, the points of both curves, and the searches for lower electronic states (144 atoms): 357 s on one H100.", "DD-r²SCAN relaxation of the perfect supercell, and band edges in the primitive cell, in our DFT code (144 atoms): 17 s on one H200.", "HISS in our DFT code: both charges' relaxations, the points of both curves, and the searches for lower electronic states (144 atoms): 324 s on one H100.", "HISS relaxation of the perfect supercell, and band edges in the primitive cell, in our DFT code (144 atoms): 49 s on one H200.", "r²SCAN in our DFT code: both charges' relaxations, the points of both curves, and the searches for lower electronic states (144 atoms): 1,939 s on 32 vCPUs (Intel Xeon 6975P-C).", "r²SCAN relaxation of the perfect supercell, and band edges in the primitive cell, in our DFT code (144 atoms): 20 s on 32 vCPUs (AMD EPYC)."]}